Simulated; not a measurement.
{"formula": "Ce2U3O10", "space_group": "P-1", "property": "electric field gradients and quadrupole couplings", "method": {"name": "r²SCAN+U (U = 1 eV on Ce and 1 eV on uranium)", "program": "dft", "known_error": "In our tests on 74 crystals, none a known magnet or with a U, 83 quadrupole couplings lay typically 10% from the measured ones, but small ones can be far off, and in four salts with nearly degenerate d orbitals Fe's Mössbauer splittings were mostly 1.6 to 3 times too large."}, "notes": ["The gradients are for atoms at rest. Vzz is the tensor's principal value of largest size. A coupling is the size of eQVzz/h, for the isotope's tabulated quadrupole moment Q (Stone, IAEA, INDC(NDS)-0833, 2021). A site's number counts its element's sites in the structure's order.", "Spin–orbit coupling is left out, which can move the gradients at and beside Ce and U. In our tests it moved some heavy elements' by next to nothing, and Bi's in Bi₂Se₃ by over half.", "The gradients are those of the magnetic state, whose order, uneven filling of the orbitals or slight distortion can give a site a gradient or an asymmetry that the structure's symmetry forbids. Where it makes a site's atoms differ, the largest is given. An NQR line leaves out the hyperfine field of that order, which would split it.", "The remaining notes are on the crystal's structure and ground state.", "The ground state's moments on uranium are the spins alone, without the orbital moments that spin–orbit coupling brings. The real moments on uranium, and their order, may be quite different, or they may vanish.", "r²SCAN+U can choose the wrong magnetic order, or give one to a crystal that really has none."], "caution": "Some of these results are doubtful; see the notes after them.", "values": {"sites": {"Ce": {"Vzz_1e21_V_per_m2": null}, "U1": {"Vzz_1e21_V_per_m2": null}, "U2": {"Vzz_1e21_V_per_m2": null}, "O1": {"Vzz_1e21_V_per_m2": 0.99, "asymmetry": 0.16, "Vzz_axis": "at 21° to its shortest bond (to U)", "isotope": "17O", "quadrupole_coupling_size_MHz": 0.612, "highest_NQR_line_MHz": 0.183}, "O2": {"Vzz_1e21_V_per_m2": 1.17, "asymmetry": 0.55, "Vzz_axis": "towards a neighbouring U", "isotope": "17O", "quadrupole_coupling_size_MHz": 0.725, "highest_NQR_line_MHz": 0.207}, "O3": {"Vzz_1e21_V_per_m2": -0.72, "asymmetry": 0.54, "Vzz_axis": "towards a neighbouring Ce", "isotope": "17O", "quadrupole_coupling_size_MHz": 0.445, "highest_NQR_line_MHz": 0.127}, "O4": {"Vzz_1e21_V_per_m2": 1.11, "asymmetry": 0.78, "Vzz_axis": "at 21° to its shortest bond (to U)", "isotope": "17O", "quadrupole_coupling_size_MHz": 0.688, "highest_NQR_line_MHz": 0.189}, "O5": {"Vzz_1e21_V_per_m2": 1.03, "asymmetry": 0.97, "isotope": "17O", "quadrupole_coupling_size_MHz": 0.638, "highest_NQR_line_MHz": 0.17}}}, "structure": {"cell": {"a": 5.471, "b": 6.682, "c": 6.7, "alpha": 80, "beta": 66.28, "gamma": 65.87}, "sites": [["Ce", "2i", 0.1964, 0.4012, 0.2012], ["U", "1a", 0, 0, 0], ["U", "2i", 0.4018, 0.8004, 0.3977], ["O", "2i", 0.0259, 0.0925, 0.2926], ["O", "2i", 0.168, 0.2921, 0.8926], ["O", "2i", 0.2569, 0.5105, 0.4904], ["O", "2i", 0.329, 0.7158, 0.0856], ["O", "2i", 0.4668, 0.9085, 0.6957]], "relaxed_in": "r²SCAN+U (U = 1 eV on Ce and 1 eV on uranium)", "starting_structure": "a calculated one from the Alexandria database"}, "ground_state": {"method": "r²SCAN+U", "program": "dft", "energy_above_hull_meV_per_atom": 6, "magnetic_order": "ferromagnetic"}, "notes_on_the_results": {"notes": ["In 10²¹ V/m², Vzz comes out as +5.35 (asymmetry 0.11) at Ce, +28.2 (asymmetry 0.29) at U1 and −20.3 (asymmetry 0.20) at U2. That isn't given as a value, since the f shell may be partly filled, and this calculation can't be relied on for which of its orbitals are filled.", "By Löwdin's projections, O2's p orbital along the axis of Vzz holds 1.60 electrons, and the two across it 1.62 each on average; O4's p orbital along the axis of Vzz holds 1.58 electrons, and the two across it 1.62 each on average; O5's p orbital along the axis of Vzz holds 1.61 electrons, and the two across it 1.61 each on average. These counts move charge from anions to cations, so they compare only between sites with like neighbours, and to about 0.03 electron. In our tests an imbalance of under 0.2 electron followed the gradient poorly.", "Where the asymmetry is near 1, Vzz's sign and axis say little.", "The remaining notes are on the crystal's structure and ground state.", "The crystal's relaxation began in space group C2/m with 15 atoms in the primitive cell, and didn't keep that symmetry.", "The electrons with a U may settle in several states, and this is the lowest that a search found in this cell. An order of f orbitals can distort a crystal far more here than it really does.", "The ground state's Fermi level lies about 0.1 eV below a gap of about 0.4 eV, with 1 hole between them for every 15 atoms.", "The crystal comes out as a metal with its U, which suits insulators: a U favours moments, and an order of charges or orbitals that would open a gap can be missed."]}, "run_times": {"this_property": ["r²SCAN+U single point with electric field gradients, 2 runs (30 atoms, spin-polarised): 7.1 min (280 k-points) and 9.1 min (144 k-points) on 16 vCPUs.", "r²SCAN+U single point (30 atoms, 240 k-points, spin-polarised): 20 min on 16 vCPUs (Intel Xeon).", "Together these used 9.6 vCPU-hours."]}}